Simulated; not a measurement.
{"formula": "ScAg2", "space_group": "I4/mmm", "property": "electron–phonon coupling and superconductivity", "method": {"name": "Harmonic phonons and their coupling to the electrons by linear response in r²SCAN, without spin–orbit coupling, and then the isotropic Eliashberg equations, with an assumed μ* of 0.13, the conventional value (arXiv:cond-mat/9604124), which we take at the phonons' root mean square energy", "program": "dft", "known_error": "In our tests on 39 superconductors it gave 0.3 to 5.5 times the measured transition temperature, and typically 1.3 times, on 20 its λ was typically 1.5 times the value inferred from experiment, and a few metals that hardly superconduct, or don't, got transitions of up to 12 K."}, "notes": ["The mesh of phonons stands for a supercell 13 Å wide. The electrons' smearing of 0.4 eV, with which the phonons were calculated, can hide a weak charge-density wave. For the sums over the Fermi surface, the phonons and their coupling were interpolated onto a much denser mesh.", "A transition temperature of zero means that none was found down to 0.1 K."], "values": {"electron_phonon_coupling_lambda": 0.15, "lambda_by_the_element_that_moves": {"Sc": 0.06, "Ag": 0.09}, "three_lowest_branches_share_of_lambda_percent": 39, "most_strongly_coupled_share_of_the_zone_that_gives_half_of_lambda_percent": 39, "superconducting_temperature_K": 0.0, "superconducting_temperature_at_other_mu_star_K": {"0.10": 0, "0.16": 0}, "superconducting_temperature_anisotropic_K": 0.0, "sommerfeld_coefficient_with_phonon_enhancement_mJ_per_K2_per_mol_of_formula_units": 2.9, "states_of_both_spins_at_fermi_level_per_eV_per_atom": 0.36, "plasma_energy_eV": 4.4, "root_mean_square_fermi_speed_1e6_m_per_s": 0.62, "coupling_weighted_logarithmic_mean_phonon_energy_meV": 14, "coupling_weighted_root_mean_square_phonon_energy_meV": 19, "lambda_times_mean_square_phonon_energy_meV2": 51, "phonon_energy_below_which_half_of_lambda_lies_meV": 14, "highest_phonon_energy_meV": 30}, "structure": {"cell": {"a": 3.535, "c": 8.911}, "sites": [["Sc", "2a", 0, 0, 0], ["Ag", "4e", 0, 0, 0.3331]], "relaxed_in": "r²SCAN", "starting_structure": "a calculated one from the Materials Project"}, "ground_state": {"method": "r²SCAN", "program": "dft", "energy_above_hull_meV_per_atom": 0, "magnetic_order": "none"}, "notes_on_the_results": {"notes": ["With an eighth of the points on the mesh for the Fermi surface, λ comes out 3% lower. The full mesh's density of states is within 3% of the converged one. The phonons' own mesh wasn't refined. At q = (0.5, 0, 0.5) in the reciprocal axes of the cell that is given, where a distortion would double the primitive cell, the phonons are merely interpolated, so an instability there could be missed."]}, "run_times": {"this_property": ["r²SCAN single point (3 atoms, 147 k-points): 4 s on 4 vCPUs (AMD EPYC).", "r²SCAN relaxation (3 atoms, 864 k-points, 4 steps): 8 s on 4 vCPUs (AMD EPYC).", "r²SCAN relaxation (3 atoms, 4,000 k-points, 4 steps): 8 s on 16 vCPUs (AMD EPYC).", "r²SCAN DFPT electron–phonon coupling with its ground state, Boltzmann resistivity and Eliashberg equations (3 atoms, 864 k-points, 32-point q-mesh, 16,384-point fine k- and q-mesh): 29 min on 16 vCPUs (AMD EPYC).", "Together these used 7.9 vCPU-hours."]}}